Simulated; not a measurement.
{"formula": "C10H10N6O", "space_group": "C2/c", "property": "effective masses", "method": {"name": "r²SCAN+rVV10 without spin–orbit coupling or phonons, as the bare bands' conductivity masses, averaged over each edge's carriers at 300 K", "program": "The DFT code and BoltzTraP2 26.3.1"}, "notes": ["A carrier's mass is the harmonic mean over directions.", "The distance to the next band is the least at one k-point, among the states within 0.1 eV of the edge.", "A density-of-states mass gives the effective density of states at 300 K, and can lie under the conductivity mass where a band isn't parabolic.", "Coordinates of k are in the reciprocal axes of the conventional cell.", "The remaining notes are on the crystal's structure and ground state.", "In a crystal of molecules, the gap in r²SCAN+rVV10 was typically 35 to 45% narrower than by G₀W₀ in our tests."], "values": {"electron_mass_mₑ": 4.9, "electron_masses_by_direction_mₑ": {"at 5° from the normal to the ab plane": 2.2, "at 5° from a": 9.7, "along b": 22}, "electron_density_of_states_mass_mₑ": 6.6, "effective_density_of_conduction_states_at_300_K_per_cm3": 4.2e+20, "conduction_bottom_at": "zone-boundary point k = (1, 0, 0)", "distance_to_the_next_conduction_band_eV": 0.24, "hole_mass_mₑ": 3.7, "hole_masses_by_direction_mₑ": {"at 5° from c": 2.8, "at 5° from the normal to the bc plane": 3.2, "along b": 7.5}, "hole_density_of_states_mass_mₑ": 3.3, "effective_density_of_valence_states_at_300_K_per_cm3": 1.5e+20, "valence_top_at": "zone-boundary point k = (1, 0, 0)", "distance_to_the_next_valence_band_eV": 0.2}, "structure": {"cell": {"a": 13.612, "b": 9.368, "c": 7.896, "beta": 100.22}, "sites": [["C", "8f", 0.0214, 0.1459, -0.0033], ["C", "8f", 0.0651, 0.1003, 0.4503], ["C", "8f", 0.0859, 0.045, 0.9478], ["C", "8f", 0.1871, 0.213, 0.8042], ["C", "8f", 0.2386, 0.4821, 0.0992], ["H", "8f", 0.0389, 0.2588, -0.0044], ["H", "8f", 0.0522, 0.4856, 0.2209], ["H", "8f", 0.1145, 0.1763, 0.4044], ["H", "8f", 0.13, 0.2941, 0.7758], ["H", "8f", 0.2243, 0.4168, 0.5345], ["O", "4e", 0, 0.5478, 0.25], ["N", "8f", 0.1737, 0.0904, 0.8905], ["N", "8f", 0.1765, 0.4097, 0.1748], ["N", "8f", 0.224, 0.2854, 0.2374]], "relaxed_in": "r²SCAN+rVV10", "starting_structure": "a measured one from the Crystallography Open Database"}, "ground_state": {"method": "r²SCAN+rVV10", "program": "dft", "energy_above_hull_meV_per_atom": 241, "magnetic_order": "none"}, "notes_on_the_results": {"notes": ["The remaining notes are on the crystal's structure and ground state.", "Its volume ends 7% smaller than in the measured structure from which it began. The calculation leaves out thermal and zero-point expansion."], "on_the_method": {"known_error": "We have no test on crystals of molecules or on bands as narrow as its electrons' and holes', whose masses depend strongly on the functional, and whose real carriers often hop as small polarons."}}, "run_times": {"this_property": ["r²SCAN+rVV10 single point with band energies, 5 runs (54 atoms, 24 k-points): from 13 s (bands at 55 k-points) to 35 s (bands at 320 k-points) on 16 vCPUs (AMD EPYC), summing to 2.0 min.", "BoltzTraP2, band interpolation and Boltzmann transport (54 atoms, 4 bands, 342 irreducible k-points): 5 s on 4 vCPUs (AMD EPYC).", "Together these used 33 vCPU-minutes."]}}